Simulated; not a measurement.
{"formula": "Ni6SbAs", "space_group": "P4/mmm", "property": "relaxed structure and formation energy", "method": {"name": "r²SCAN", "program": "dft", "known_error": "On magnetic metals in our tests, it missed measured formation enthalpies by 0.08 eV per atom and volumes by 2% on average. Its competing phases and elements may have used any of our builds. Put on one zero, their energies agreed within 0.13 meV per atom in nine of ten, but about one magnetic run in fifty ended in another state."}, "notes": ["A learned potential took the relaxation's first steps, and DFT finished it. No distortion of lower symmetry was looked for, except any that an order of spins or orbitals brings, so the crystal may be unstable against one.", "The values with spin–orbit coupling rest on a further run, with no atom moved and the spins started along c. All the others leave it out.", "The hull is built from a list of measured and predicted phases of these elements, in the same method. Most of those were relaxed by a learned potential and then loosely by DFT, which in a few left the potential's cell as it was.", "In our tests the cohesive energies of 22 transition metals missed by 0.4 eV per atom on average, and a compound carries its elements' errors in proportion.", "The states at the Fermi level are averaged over about 0.1 eV.", "A label such as Ni1 counts that element's sites, in the structure's order.", "Our list of phases has no other structure of this formula, so none was compared."], "caution": "Some of these results are doubtful; see the notes after them.", "structure": {"cell": {"a": 3.639, "c": 7.213}, "sites": [["Ni", "1a", 0, 0, 0], ["Ni", "1b", 0, 0, 0.5], ["Ni", "4i", 0, 0.5, 0.2618], ["Sb", "1c", 0.5, 0.5, 0], ["As", "1d", 0.5, 0.5, 0.5]], "relaxed_in": "r²SCAN", "before_relaxation": {"source": "a calculated one from the Alexandria database", "space_group": "P4/mmm", "cell": {"a": 3.674, "c": 7.286}, "sites": [["Ni", "1a", 0, 0, 0], ["Ni", "1b", 0, 0, 0.5], ["Ni", "4i", 0, 0.5, 0.2615], ["Sb", "1c", 0.5, 0.5, 0], ["As", "1d", 0.5, 0.5, 0.5]]}}, "values": {"formation_energy_eV_per_atom": -0.091, "energy_above_hull_meV_per_atom": 68, "cohesive_energy_eV_per_atom": 4.26, "band_gap_eV": 0.0, "states_at_fermi_level_per_eV_per_atom": 0.88, "unenhanced_sommerfeld_coefficient_mJ_per_K2_per_mol_of_atoms": 2.08, "density_g_per_cm3": 9.54, "volume_Å3_per_atom": 11.94, "magnetic_order": "ferromagnetic", "kind_of_order_is_decided_in_this_method": false, "net_moment_μB_per_formula_unit": 1.04, "formation_energy_with_spin_orbit_eV_per_atom": -0.09, "band_gap_with_spin_orbit_eV": 0.0, "dimensions_of_bonding": 3, "is_polar": false, "nearest_neighbours_Å": {"Ni–As": 2.5, "Ni–Ni": 2.5, "Ni–Sb": 2.57}, "neighbours": {"Ni1": "4 Sb at 2.57 Å and 8 Ni at 2.62 Å [cuboctahedron]", "Ni2": "8 Ni at 2.50 Å and 4 As at 2.57 Å", "Ni3": "8 Ni (2 at 2.50, 4 at 2.57 and 2 at 2.62 Å), 2 As at 2.50 Å and 2 Sb at 2.62 Å", "Sb": "12 Ni (4 at 2.57 and 8 at 2.62 Å) [cuboctahedron]", "As": "12 Ni (8 at 2.50 and 4 at 2.57 Å) [AsNi₁₂ cuboctahedron]"}, "shortest_distances_of_other_pairs_Å": {"Sb–Sb": 3.64}, "lowest_mixture_of_other_formulas": [{"formula": "Ni12As5", "space_group": "I4/m", "share_of_atoms": 0.425, "formation_energy_eV_per_atom": -0.224, "structure_is_by_analogy": true}, {"formula": "Ni", "share_of_atoms": 0.325}, {"formula": "NiSb", "space_group": "P6_3/mmc", "share_of_atoms": 0.25, "formation_energy_eV_per_atom": -0.255, "structure_is_from": "the Materials Project"}], "energy_above_that_mixture_meV_per_atom": 68}, "notes_on_the_results": {"notes": ["Through its 4 As, Ni2 shares edges with 12 Ni, and corners with 20 Ni (Ni–As–Ni 121 to 180°). Through its 2 As, Ni3 shares edges with 3 Ni, and corners with 16 Ni (Ni–As–Ni 62 to 180°). That count leaves out Sb.", "The formation energy is relative to ferromagnetic fcc Ni, rhombohedral Sb and black As (not its usual form).", "The magnetic order is undecided, since the lowest states are too close to rank with confidence. DFT often gives a metal weak moments that the real one lacks, so this one's may not be real.", "Its states at the Fermi level have no value with spin–orbit coupling, since the ground state and the further runs with it and without it don't all have the same net moment, which may or may not be the coupling's doing."]}, "run_times": {"relaxation_and_ground_state": ["The learned potential PET-OMat, first guess at the structure, which DFT may not use (8 atoms): 11 s on 4 vCPUs (AMD EPYC).", "r²SCAN single point, 17 runs (8 atoms): from 7 s (384 k-points, light settings) to 41 s (968 k-points, spin-polarised) on 4 vCPUs, summing to 6.4 min.", "r²SCAN single point, 6 runs (16 atoms, spin-polarised, light settings): from 15 s (192 k-points) to 56 s (200 k-points) on 16 vCPUs, summing to 2.7 min.", "r²SCAN relaxation (8 atoms, 384 k-points, spin-polarised, 5 steps): 15 s on 16 vCPUs (Intel Xeon).", "r²SCAN single point, 4 runs (8 atoms, 384 k-points, spin-polarised, light settings): 2.9 to 7.0 min each on 4 vCPUs, summing to 18 min.", "r²SCAN single point with band energies (8 atoms, 968 k-points, bands at 214 k-points, spin-polarised): 44 s on 16 vCPUs (Intel Xeon).", "r²SCAN single point with density of states, 2 runs (8 atoms, 216 k-points, 1,728-point k-mesh for the density of states, spin-polarised): 17 to 18 s each on 16 vCPUs (Intel Xeon).", "r²SCAN+SOC single point with density of states (8 atoms, 216 k-points, 1,728-point k-mesh for the density of states): 71 s on 16 vCPUs (Intel Xeon).", "Together these used 3.1 vCPU-hours."]}}